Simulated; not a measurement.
{"formula": "YbAs", "space_group": "Fm-3m", "property": "relaxed structure and ground state", "method": {"name": "PBE", "program": "dft", "in_general": "The crystal is relaxed with density functional theory in a plane-wave PAW code, using PBE, a GGA functional, with spin. DFT starts from a learned potential's guess (PET-MAD or PET-OMat) where that lies near the starting structure, and from the starting structure too where the guess goes far. A few collinear magnetic orders are tried wherever a moment survives, and the relaxation keeps the starting symmetry unless such an order lowers it. All this is at 0 K, for perfectly ordered crystals, without zero-point energy, spin–orbit coupling, a Hubbard U or long-range dispersion forces."}, "notes": ["Yb's 4f electrons are in the valence. Functionals often place such levels poorly, and we haven't tested PBE on them."], "values": {"volume_Å3_per_atom": 24.46, "density_g_per_cm3": 8.42, "formation_energy_eV_per_atom": -1.128, "band_gap_eV": 0.0, "magnetic_order": "none"}, "structure": {"cell": {"a": 5.806}, "sites": [["Yb", "4a", 0, 0, 0], ["As", "4b", 0.5, 0.5, 0.5]], "relaxed_in": "PBE", "starting_structure": "a measured one from the Crystallography Open Database", "before_relaxation": {"space_group": "Fm-3m", "cell": {"a": 5.698}, "sites": [["Yb", "4a", 0, 0, 0], ["As", "4b", 0.5, 0.5, 0.5]]}}, "measured": ["Measured at an unlisted temperature: a = 5.698 Å (Wyckoff, Crystal Structures, volume 1, 1963; COD 9008770). The relaxed volume is 5.8% larger."], "notes_on_the_results": {"notes": ["Relaxed YbAs: space group Fm-3m, 2 atoms in the primitive cell, 24.46 Å³ per atom, 8.42 g/cm³", "Neighbours: Yb has 6 As at 2.90 Å [YbAs₆ octahedron]. As has 6 Yb at 2.90 Å.", "Formation energy: −1.128 eV per atom, from fcc Yb (space group Fm-3m) and grey As (space group R-3m).", "Magnetism: no moments. No lower state came from starting with parallel or opposed spins.", "Band gap (PBE): none, so it is a metal. The density of states at the Fermi level, averaged over about 0.1 eV, is 1.60 per eV per atom."]}, "run_times": {"this_calculation": ["PBE single point, 7 runs: from 3 s (2 atoms, 6×6×6 k-mesh, spin-polarised) to 9 s (4 atoms, 500 k-points, spin-polarised, light settings) on 4 vCPUs (Intel Xeon), summing to 38 s.", "PBE relaxation, 2 runs (2 atoms): 9 s (16×16×16 k-mesh, 4 steps) and 19 s (12×12×12 k-mesh, 5 steps) on 4 vCPUs (Intel Xeon).", "PBE single point with band energies (2 atoms, 1,024 k-points, bands at 145 k-points): 2 s on 4 vCPUs (Intel Xeon).", "Together these used 4.5 vCPU-minutes."]}}